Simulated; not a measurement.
{"formula": "ThTa6Cl18", "space_group": "R-3", "property": "relaxed structure and formation energy", "method": {"name": "r²SCAN+rVV10", "program": "our DFT code"}, "notes": ["A learned potential took the relaxation's first steps, and DFT finished it. No distortion of lower symmetry was looked for, except any that an order of spins or orbitals brings, so the crystal may be unstable against one.", "The values with spin–orbit coupling rest on a further run, with no atom moved. All the others leave it out. In our tests on ThN and ThTe, the coupling raised the formation energy by 0.01 eV per atom in our DFT code, but by 0.06 and 0.03 in VASP.", "The hull is built from a list of measured and predicted phases of these elements, in the same method. Most of those were relaxed by a learned potential and then loosely by DFT, which in a few left the potential's cell as it was.", "In our tests the cohesive energies of 22 transition metals missed by 0.4 eV per atom on average, and a compound carries its elements' errors in proportion.", "In our tests the cohesive energies of Th to Cm missed by up to 1 eV per atom.", "A label such as Cl1 counts that element's sites, in the structure's order.", "The formation energy is relative to fcc Th, bcc Ta and Cl₂ molecules.", "Our list of phases has no other structure of this formula, so none was compared.", "Thorium has no stable isotope, so this crystal is radioactive.", "The gap of a halide in r²SCAN+rVV10 is typically 25 to 35% too narrow, by our tests.", "With spin–orbit coupling a gap in r²SCAN+rVV10 is usually too narrow, so it needn't be nearer the real one than the gap without."], "structure": {"cell": {"a": 9.312, "c": 25.565}, "sites": [["Th", "3a", 0, 0, 0], ["Ta", "18f", 0.0381, 0.1927, 0.5455], ["Cl", "18f", 0.0334, 0.2513, 0.9393], ["Cl", "18f", 0.0456, 0.231, 0.3905], ["Cl", "18f", 0.0582, 0.2491, 0.1672]], "relaxed_in": "r²SCAN+rVV10", "before_relaxation": {"source": "a guess, made by putting other elements into another crystal's structure, and relaxing or resizing it with learned potentials", "space_group": "R-3", "cell": {"a": 9.621, "c": 25.763}, "sites": [["Th", "3a", 0, 0, 0], ["Ta", "18f", 0.0447, 0.1902, 0.5455], ["Cl", "18f", 0.0144, 0.2364, 0.9396], ["Cl", "18f", 0.0535, 0.2268, 0.3913], ["Cl", "18f", 0.0549, 0.2654, 0.167]]}}, "values": {"formation_energy_eV_per_atom": -1.769, "energy_above_hull_meV_per_atom": 0, "cohesive_energy_eV_per_atom": 4.97, "band_gap_eV": 1.47, "gap_is_direct": false, "least_direct_gap_eV": 1.52, "density_g_per_cm3": 5.08, "volume_Å3_per_atom": 25.6, "magnetic_order": "none", "formation_energy_with_spin_orbit_eV_per_atom": -1.765, "band_gap_with_spin_orbit_eV": 1.36, "least_direct_gap_with_spin_orbit_eV": 1.37, "dimensions_of_bonding": 3, "is_polar": false, "nearest_neighbours_Å": {"Ta–Cl": 2.45, "Th–Cl": 2.69}, "neighbours": {"Th": "6 Cl at 2.69 Å [ThCl₆ octahedron]", "Ta": "5 Cl (2 at 2.45, 2 at 2.46 and 1 at 2.70 Å) and 4 Ta at 2.85 Å", "Cl1": "1 Th at 2.69 Å and 1 Ta at 2.70 Å", "Cl2": "2 Ta at 2.46 Å (71° apart)", "Cl3": "2 Ta at 2.45 Å (71° apart)"}, "lowest_mixture_of_other_formulas": [{"formula": "Ta3Cl7", "space_group": "Cmce", "share_of_atoms": 0.8, "formation_energy_eV_per_atom": -1.56, "structure_is_by_analogy": true}, {"formula": "ThCl4", "space_group": "I4_1/a", "share_of_atoms": 0.2, "formation_energy_eV_per_atom": -2.589, "structure_is_from": "the Materials Project"}], "energy_above_that_mixture_meV_per_atom": -3}, "notes_on_the_results": {"notes": ["Through its 6 Cl, Th shares corners with 6 Ta. Through its 5 Cl, Ta shares corners with 1 Th and 4 Ta (Ta–Cl–Ta 71°).", "No moments survive from a start with parallel spins.", "The band gap is indirect, from the zone-boundary point k = (0, 0, 1.5) to the zone-boundary point k = (0, 0.5, 1). The least direct gap lies at the zone-boundary point k = (0, 0, 1.5). Here k is in the reciprocal axes of the conventional cell."], "on_the_method": {"known_error": "On compounds with a large volume per atom in our tests, it missed measured formation enthalpies by 0.06 eV per atom and volumes by 1.7% on average. Its competing phases and elements may have used any of our builds. Put on one zero, their energies agreed within 0.13 meV per atom in nine of ten, but about one magnetic run in fifty ended in another state."}}, "run_times": {"relaxation_and_ground_state": ["The learned potential PET-MAD, first guess at the structure, which DFT may not use (25 atoms): 9 s on 4 vCPUs (AMD EPYC).", "Our DFT code, r²SCAN+rVV10 single point, 2 runs (25 atoms): 16 s (4×4×4 k-mesh) and 17 s (16 k-points, spin-polarised) on 16 vCPUs (Intel Xeon).", "Our DFT code, r²SCAN+rVV10 single point (25 atoms, 16 k-points): 17 s on 4 vCPUs (Intel Xeon).", "Our DFT code, r²SCAN+rVV10 relaxation (25 atoms, 16 k-points, 5 steps): 19 s on 16 vCPUs (Intel Xeon).", "Our DFT code, r²SCAN+rVV10 single point with band energies, 2 runs (25 atoms, 16 k-points): 14 s (bands at 38 k-points) and 25 s (bands at 32 k-points) on 16 vCPUs (Intel Xeon).", "Our DFT code, r²SCAN+rVV10+SOC single point with band energies, 2 runs (25 atoms, 16 k-points): 32 s (bands at 9 k-points) and 41 s (with a search for the band edges over many further k-points) on 16 vCPUs (Intel Xeon).", "Together these used 45 vCPU-minutes."]}}